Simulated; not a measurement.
{"formula": "MgIn2Se4", "space_group": "R-3m", "property": "electronic permittivity and Born charges", "method": {"name": "HSE06 perturbation theory, with the ions held, on the structure from r²SCAN+rVV10", "program": "dft", "known_error": "In our tests of HSE06 on 19 crystals without moments, the electronic permittivity was typically 2% from the measured one, and at worst 35% too low."}, "notes": ["Those differ slightly, which adds to the error of any difference between the runs, and can by itself fail a check.", "The indices and the reflectance, at normal incidence, hold well below the gap and above the vibrations, and the polarisability is by Clausius and Mossotti's relation. A single permittivity is a mean over directions, and the single index and the reflectance follow from the mean electronic permittivity. The principal indices are listed lowest first, and the birefringence is their spread.", "Tensors have x along a and y in the plane of a and b, and a Born tensor is that of the atom at its site's listed position, with a row for each direction of the field. An element's sites are numbered in the structure's order.", "The structure's stability wasn't tested in HSE06."], "caution": "Some of these results are doubtful; see the notes after them.", "values": {"electronic_permittivity": 6.14, "refractive_index": 2.48, "principal_refractive_indices": [2.469, 2.469, 2.495], "birefringence": 0.026, "reflectance_below_the_gap": 0.181, "electronic_polarisability_Å3_per_formula_unit": 28.6, "electronic_permittivity_tensor": [[6.1, 0, 0], [0, 6.1, 0], [0, 0, 6.23]], "born_charges_e": [{"site": "Mg", "mean": 2.25, "tensor": [[2.49, 0, 0], [0, 2.49, 0], [0, 0, 1.78]]}, {"site": "In", "mean": 2.67, "tensor": [[2.85, 0, 0], [0, 2.85, 0], [0, 0, 2.3]]}, {"site": "Se1", "mean": -2.02, "tensor": [[-2.45, 0, 0], [0, -2.45, 0], [0, 0, -1.16]]}, {"site": "Se2", "mean": -1.77, "tensor": [[-1.64, 0, 0], [0, -1.64, 0], [0, 0, -2.03]]}]}, "structure": {"cell": {"a": 4.067, "c": 39.796}, "sites": [["Mg", "3a", 0, 0, 0], ["In", "6c", 0, 0, 0.2366], ["Se", "6c", 0, 0, 0.1273], ["Se", "6c", 0, 0, 0.2994]], "relaxed_in": "r²SCAN+rVV10", "starting_structure": "a calculated one from the Materials Project"}, "ground_state": {"method": "r²SCAN+rVV10", "program": "dft", "energy_above_hull_meV_per_atom": 0, "magnetic_order": "none"}, "notes_on_the_results": {"notes": ["The field's k-mesh was a little too coarse. So HSE06's response is corrected by two thirds of the change that r²SCAN shows from that mesh to a converged one, since HSE06's electronic permittivity changed by about that share in our tests. Uncorrected, the mean electronic permittivity is 6.02.", "Where the gap without exact exchange is narrow or closed, as it is here, HSE06's electronic permittivity can be far off.", "The remaining notes are on the crystal's structure and ground state.", "At its size, the gap in r²SCAN+rVV10 is typically 20 to 40% too narrow, by our tests, and can be under half the real one."]}, "run_times": {"this_property": ["HSE06 single point (7 atoms, 49 k-points): 11 s on 16 vCPUs (AMD EPYC).", "HSE06 DFPT permittivity and Born charges with their ground state (7 atoms, 49 k-points): 14 min on 16 vCPUs (AMD EPYC).", "r²SCAN DFPT permittivity and Born charges with their ground state (7 atoms, 49 k-points): 2.8 min on 4 vCPUs (AMD EPYC).", "r²SCAN DFPT permittivity and Born charges with their ground state (7 atoms, 128 k-points, 432-point k-mesh for the density and further k-points of its own for the field's response): 46 s on 16 vCPUs (AMD EPYC).", "Together these used 4.1 vCPU-hours."]}}